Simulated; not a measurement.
{"formula": "Fr2Li2CoO4", "space_group": "P-1", "property": "Bader charges", "method": {"name": "r²SCAN+U (U = 2.3 eV on Co), with Bader's analysis of the density", "program": "our DFT code", "known_error": "In our tests on over 100 crystals, our DFT code's and VASP's mean charges of an element differed by 0.01 e in the median, and by about 0.3 e at most, in perchlorates, where our DFT code's match a calculation with all the electrons."}, "notes": ["Sites are numbered by element in the order of the structure's list, and are given only where an element's atoms differ by 0.05 e or more.", "A Bader charge is not an oxidation state: in a salt it's usually smaller, and in an alloy it also counts how the atoms share the space.", "Our own script averages the atoms' charges, and gives any maximum of the density on a bond between two like atoms of a non-metal or metalloid to those atoms.", "The values leave out spin–orbit coupling.", "The remaining notes are on the crystal's structure and ground state.", "Nearly all the compounds of Fr from which the hull is built are copies of like elements' compounds, so a missing competing phase is likelier than usual.", "In our tests on oxides, the gap in r²SCAN with a U missed measured ones by 0.5 eV on average, and was about as often too wide as too narrow.", "r²SCAN+U can choose the wrong magnetic order, or give one to a crystal that really has none."], "structure": {"cell": {"a": 5.758, "b": 5.909, "c": 9.603, "alpha": 84.1, "beta": 75.55, "gamma": 87.29}, "sites": [["Fr", "2i", 0.0089, 0.15, 0.2933], ["Fr", "2i", 0.279, 0.7278, 0.0203], ["Li", "2i", 0.1989, 0.5869, 0.4228], ["Li", "2i", 0.423, 0.1865, 0.4467], ["Co", "2i", 0.3661, 0.3182, 0.7014], ["O", "2i", 0.1414, 0.3568, 0.5945], ["O", "2i", 0.2457, 0.2007, 0.8803], ["O", "2i", 0.3989, 0.861, 0.4058], ["O", "2i", 0.4749, 0.4285, 0.2937]], "relaxed_in": "r²SCAN+U (U = 2.3 eV on Co)", "starting_structure": "a guess, made by putting other elements into another crystal's structure, with its cell estimated from like compounds, by learned potentials and a fit to DFT's volumes"}, "values": {"mean_charges_e": {"Fr": 0.84, "Li": 0.89, "Co": 1.67, "O": -1.28}, "charges_of_unlike_sites_e": {"O1": -1.34, "O2": -1.17, "O3": -1.34, "O4": -1.28}, "mean_basin_volumes_Å3": {"Fr": 36.0, "Li": 3.1, "Co": 9.1, "O": 17.5}}, "ground_state": {"method": "r²SCAN+U", "program": "our DFT code", "energy_above_hull_meV_per_atom": 10, "magnetic_order": "antiferromagnetic", "kind_of_order_is_decided_in_this_method": false}, "run_times": {"this_property": ["Our DFT code, r²SCAN+U single point with Bader charges (18 atoms, 140 k-points, spin-polarised): 2.6 min on 16 vCPUs (Intel Xeon)."]}}